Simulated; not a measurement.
{"formula": "Zr2TiN3", "space_group": "Immm", "property": "relaxed structure and formation energy", "method": {"name": "r²SCAN", "program": "dft", "known_error": "On compounds other than oxides and halides in our tests, it missed measured formation enthalpies by 0.06 eV per atom and volumes by 1.6% on average. Its competing phases and elements may have used one too. Put on one zero, their energies agreed within 0.13 meV per atom in nine of ten, but about one magnetic run in fifty ended in another state."}, "notes": ["A learned potential took the relaxation's first steps, and DFT finished it. No distortion of lower symmetry was looked for, except any that an order of spins or orbitals brings, so the crystal may be unstable against one.", "The hull is built from a list of measured and predicted phases of these elements, in the same method. Most of those were relaxed by a learned potential and then loosely by DFT, which in a few left the potential's cell as it was.", "In our tests the cohesive energies of 22 transition metals missed by 0.4 eV per atom on average, and a compound carries its elements' errors in proportion.", "The states at the Fermi level are averaged over about 0.1 eV.", "A label such as N1 counts that element's sites, in the structure's order.", "The formation energy is relative to ω-Zr (lower in r²SCAN than its usual form), ω-Ti (lower in r²SCAN than its usual form) and N₂ molecules.", "Our list of phases has no other structure of this formula, so none was compared."], "structure": {"cell": {"a": 3.17, "b": 4.494, "c": 9.503}, "sites": [["Zr", "4i", 0, 0, 0.3354], ["Ti", "2a", 0, 0, 0], ["N", "2d", 0.5, 0, 0.5], ["N", "4j", 0.5, 0, 0.1604]], "relaxed_in": "r²SCAN", "before_relaxation": {"source": "a calculated one from the Alexandria database", "space_group": "Immm", "cell": {"a": 3.196, "b": 4.512, "c": 9.563}, "sites": [["Zr", "4i", 0, 0, 0.3347], ["Ti", "2a", 0, 0, 0], ["N", "2d", 0.5, 0, 0.5], ["N", "4j", 0.5, 0, 0.1593]]}}, "values": {"formation_energy_eV_per_atom": -1.886, "energy_above_hull_meV_per_atom": 63, "cohesive_energy_eV_per_atom": 6.96, "band_gap_eV": 0.0, "states_at_fermi_level_per_eV_per_atom": 0.38, "unenhanced_sommerfeld_coefficient_mJ_per_K2_per_mol_of_atoms": 0.89, "density_g_per_cm3": 6.68, "volume_Å3_per_atom": 11.28, "magnetic_order": "none", "dimensions_of_bonding": 3, "is_polar": false, "nearest_neighbours_Å": {"Ti–N": 2.2, "Zr–N": 2.23}, "neighbours": {"Zr": "6 N (2 at 2.23, 2 at 2.25 and 2 at 2.30 Å), 7 Zr (1 at 3.13, 2 at 3.17 and 4 at 3.19 Å) and 5 Ti (4 at 3.16 and 1 at 3.19 Å) [ZrN₆ octahedron]", "Ti": "6 N (4 at 2.20 and 2 at 2.25 Å), 10 Zr (8 at 3.16 and 2 at 3.19 Å) and 2 Ti at 3.17 Å [TiN₆ octahedron]", "N1": "4 Zr at 2.23 Å and 2 Ti at 2.25 Å", "N2": "2 Ti at 2.20 Å and 4 Zr (2 at 2.25 and 2 at 2.30 Å)"}, "lowest_mixture_of_other_formulas": [{"formula": "ZrN", "space_group": "P6_3/mmc", "share_of_atoms": 0.667, "formation_energy_eV_per_atom": -1.953, "structure_is_from": "our own calculations"}, {"formula": "TiN", "space_group": "Fm-3m", "share_of_atoms": 0.333, "formation_energy_eV_per_atom": -1.943, "structure_is_from": "the Materials Project"}], "energy_above_that_mixture_meV_per_atom": 63}, "notes_on_the_results": {"notes": ["Through its 6 N, Zr shares edges with 7 Zr and 5 Ti, and corners with 4 Zr (Zr–N–Zr 178 to 180°) and 2 Ti. Through its 6 N, Ti shares edges with 10 Zr and 2 Ti, and corners with 4 Zr and 2 Ti (Ti–N–Ti 180°).", "The ZrN in the mixture lies 16 meV per atom below a measured form, which is in space group Fm-3m (COD 1538058).", "No lower state came from starting with parallel or opposed spins."]}, "run_times": {"relaxation_and_ground_state": ["The learned potential PET-MAD, first guess at the structure, which DFT may not use (6 atoms): 13 s on 4 vCPUs (AMD EPYC).", "r²SCAN single point, 10 runs: from 3 s (6 atoms, 480 k-points, light settings) to 52 s (12 atoms, 240 k-points, spin-polarised, light settings) on 4 vCPUs, summing to 2.7 min.", "r²SCAN single point (12 atoms, 288 k-points, spin-polarised, light settings): 6 s on 16 vCPUs (AMD EPYC).", "r²SCAN relaxation, 2 runs (6 atoms): 8 s (540 k-points, 5 steps) and 19 s (1,296 k-points, 4 steps) on 4 vCPUs.", "r²SCAN single point with band energies (6 atoms, 576 k-points, bands at 478 k-points): 21 s on 4 vCPUs (Intel Xeon Platinum 8488C).", "Together these used 17 vCPU-minutes."]}}